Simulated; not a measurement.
{"formula": "LiBH3", "space_group": "C2/m", "property": "electric field gradients and quadrupole couplings", "method": {"name": "r²SCAN", "program": "dft", "known_error": "In our tests on 74 crystals, 83 quadrupole couplings of various elements lay typically 10% from the measured ones, and within 25% four times in five, though small ones can be far off."}, "notes": ["The gradients are for atoms at rest. Vzz is the tensor's principal value of largest size. A coupling is the size of eQVzz/h, for the isotope's tabulated quadrupole moment Q (Stone, IAEA, INDC(NDS)-0833, 2021). A site's number counts its element's sites in the structure's order.", "Our tests had no ²H.", "The remaining notes are on the crystal's structure and ground state.", "The gap in r²SCAN is typically 20 to 30% too narrow, by our tests."], "structure": {"cell": {"a": 7.299, "b": 4.285, "c": 4.851, "beta": 106.98}, "sites": [["Li", "4i", 0.1977, 0, 0.2194], ["B", "4i", 0.0914, 0, 0.6645], ["H", "4i", 0.2562, 0, 0.6482], ["H", "8j", 0.0805, 0.2285, 0.8134]], "relaxed_in": "r²SCAN", "starting_structure": "a calculated one from the Alexandria database"}, "values": {"sites": {"Li": {"Vzz_1e21_V_per_m2": -0.052, "asymmetry": 0.18, "isotope": "7Li", "quadrupole_coupling_size_MHz": 0.051, "highest_NQR_line_MHz": 0.025}, "B": {"Vzz_1e21_V_per_m2": -0.85, "asymmetry": 0.07, "Vzz_axis": "at 62° to the line to its nearest atom, an H", "isotope": "11B", "quadrupole_coupling_size_MHz": 0.836, "highest_NQR_line_MHz": 0.418}, "H1": {"Vzz_1e21_V_per_m2": 1.67, "asymmetry": 0.01, "isotope": "2H", "quadrupole_coupling_size_MHz": 0.115, "highest_NQR_line_MHz": 0.087}, "H2": {"Vzz_1e21_V_per_m2": 1.64, "asymmetry": 0.14, "isotope": "2H", "quadrupole_coupling_size_MHz": 0.113, "highest_NQR_line_MHz": 0.089}}}, "ground_state": {"method": "r²SCAN", "program": "dft", "energy_above_hull_meV_per_atom": 10, "magnetic_order": "none"}, "notes_on_the_results": {"notes": ["By Löwdin's projections, B's p orbital along the axis of Vzz holds 1.03 electrons, and the two across it 0.94 each on average. These counts move charge from anions to cations, so they compare only between sites with like neighbours, and to about 0.03 electron. In our tests an imbalance of under 0.2 electron followed the gradient poorly."]}, "run_times": {"this_property": ["r²SCAN single point with electric field gradients (10 atoms, 567 k-points): 7 s on 4 vCPUs (Intel Xeon).", "r²SCAN single point (10 atoms, 567 k-points): 9 s on 4 vCPUs (Intel Xeon).", "Together these used 64 vCPU-seconds."]}}